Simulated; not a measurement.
{"formula": "SrAgAuZn", "space_group": "R3m", "property": "optical response and colour of a metal", "method": {"name": "r²SCAN", "program": "dft", "known_error": "In our tests on 21 metals, its reflectance near 633 nm missed the measured one by 4 percentage points in the median, but by 19 to 28 in copper, TiN and AuAl₂, and in an earlier test by 38 in VN."}, "notes": ["The spectrum is that of independent particles, without local fields or spin–orbit coupling. The free electrons' damping isn't calculated, but taken as 0.1 eV. The transitions between bands are smeared by 0.1 eV, and their lifetimes, which would smooth peaks and dips, are left out.", "A reflectance is a flat surface's at normal incidence, and the colour is that of its mirror reflection in daylight. They and ε are means over polarisations. The film is free-standing and has that mean ε, and the sunlight is AM1.5G. The sphere is far smaller than the wavelength, and a value for a range is a mean over photon energy.", "r²SCAN puts the filled d bands of Ag and Au too high, so any transitions from them begin too low, in a true metal by some tenths of an eV.", "The lowest plasmon is taken as the first energy at which ε₁ rises through zero with an ε₂ under 2, or under 5 if that zero is sharp. The strongest peak of energy loss can lie far higher."], "values": {"unscreened_plasma_energy_of_free_electrons_eV": 5.87, "least_unscreened_plasma_energy_over_polarisations_eV": 3.62, "polarisation_of_plasmon_and_onset": "across c", "lowest_plasmon_eV": 3.78, "interband_onset_eV": null, "width_of_clear_window_above_plasmon_eV": 0.0, "reflectance_percent": {"450 nm": 63, "550 nm": 69, "633 nm": 72, "650 nm": 73}, "permittivity_at_633_nm": {"ε1": -12, "ε2": 6.7}, "interband_ε2": {"0.5 eV": 67, "0.75 eV": 50, "1 eV": 26, "1.25 eV": 18, "1.5 eV": 11, "2 eV": 6.1, "3 eV": 3.2, "5 eV": 3.9}, "plasmonic_quality_−ε1/ε2_at_633_nm": 1.8, "colour_CIELAB": {"L*": 87, "a*": 0, "b*": 5, "C*": 5}, "sunlight_absorbed_by_an_opaque_piece_percent": 27, "daylight_through_a_10_nm_film_percent": 49, "width_of_hyperbolic_range_eV": 0.0, "absorption_of_a_small_sphere_in_water_um2_per_um3": {"400 to 700 nm": 33, "700 to 1350 nm": 4.6}, "mean_interband_ε2_from_800_to_2500_nm": 34}, "structure": {"cell": {"a": 4.544, "c": 15.947}, "sites": [["Sr", "3a", 0, 0, 0], ["Ag", "3a", 0, 0, 0.2012], ["Au", "3a", 0, 0, 0.796], ["Zn", "3a", 0, 0, 0.4926]], "relaxed_in": "r²SCAN", "starting_structure": "a calculated one from the Alexandria database"}, "ground_state": {"method": "r²SCAN", "program": "dft", "energy_above_hull_meV_per_atom": 47, "magnetic_order": "none"}, "notes_on_the_results": {"notes": ["The free electrons' plasma energy is 5.87 eV (6.7 across c and 3.6 along c). The plasmon is given for light polarised across c, where the crystal conducts best. With the transitions between bands, the lowest plasmon lies at 3.78 eV, where that polarisation's ε₁ rises through zero and ε₂, with the free electrons' part, is 1.7. By axis, the lowest plasmons are: 3.78 eV across c and none under 8 eV (a zero at 2.58 eV is too damped) along c.", "Up to 8 eV, the mean ε₂ of the transitions between bands has local peaks of 74 at 0.6 eV and 4.3 at 4.2 eV. For light polarised across c, the ε₂ of the transitions between bands is already over 1 at 0.3 eV, the lowest energy that is looked at, so no onset is given. It is over 1 at the plasmon, so no clear window, in which it would stay under 1, opens there.", "At 633 nm, by axis, ε is −17 + 6.2i across c and −2.5 + 7.8i along c. Depending on the polarisation, it reflects 85% across c and 46% along c, a contrast of 39 points.", "Between 0.5 and 5 eV, a small sphere of it in water absorbs with its most prominent peak at 3.25 eV, where its cross-section for each volume is 135 μm² per μm³ and ε is −3.4 + 1.9i for the polarisation that absorbs most. The sphere's plasmon needs ε₁ near −3.5 and a small ε₂.", "From 4.17 eV to 6.18 eV, ε₁ is negative for one polarisation and positive for another, and that is the widest of several such stretches. But to count as hyperbolic it has to be larger in size than ε₂ in both, and no such range is 0.05 eV wide. Within that stretch it comes nearest at 5.66 eV, where ε is −1.1 + 3.8i across c and 1.3 + 4.6i along c."]}, "run_times": {"this_property": ["r²SCAN single point with independent-particle optics (4 atoms, 675 k-points, 64 bands, k·p interpolation between the k-points): 68 s on 4 vCPUs (Intel Xeon)."]}}